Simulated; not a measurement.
{"formula": "ZnF2", "space_group": "P4_2/mnm", "property": "the electronic and static permittivities, Born charges and optical vibrations at Γ", "method": {"name": "the dielectric response, starting from the crystal as relaxed in PBE", "program": "our DFT code", "run_in": "PBE", "as_run": ["Our DFT code calculated the response to a field and the vibrations at Γ by perturbation theory in PBE, for the relaxed crystal."], "by_quantity": ["birefringence: PBE, of the electrons alone, at long wavelengths; in size", "refractive index: PBE, of the electrons alone, at long wavelengths"], "in_general": "Perturbation theory gives the electronic permittivity and, except in most magnets, the Born charges. Where it can't take the ground state's functional, another stands in. Harmonic vibrations give the ions' part. Against measurements, r²SCAN's electronic permittivity was typically 5% off (HSE06's 2%), at worst 31% high or 66% low, and the top frequency 3%. Across 120 crystals, r²SCAN's static permittivity was typically 4% off below 20, and 21% above. Our DFT code gives the electrons' response and force constants. A repeat uses VASP. Our own scripts take slopes where runs give only forces or Berry phases, impose symmetry and sum rules, find the modes, and apply Gonze and Lee's formulas."}, "notes": ["Our DFT code calculated the response to a field and the vibrations at Γ by perturbation theory in PBE, for the relaxed crystal."], "structure": {"cell": {"a": 4.801, "c": 3.174}, "sites": [["Zn", "2a", 0, 0, 0], ["F", "4f", 0.3044, 0.3044, 0]], "relaxed_in": "PBE", "starting_structure": "a measured one from the Crystallography Open Database"}, "values": {"electronic_permittivity": 2.57, "static_permittivity": 8.6, "refractive_index": 1.602, "birefringence": 0.035, "lowest_optical_vibration_at_Γ_in_cm⁻¹": 71, "highest_vibration_at_Γ_without_the_longitudinal_shift_in_cm⁻¹": 480, "highest_vibration_at_Γ_with_the_longitudinal_shift_in_cm⁻¹": 480}, "notes_on_the_results": {"notes": ["Electronic permittivity ε∞, with the ions held: 2.53 in the plane of a and b and 2.64 along c, with a mean of 2.57. Well below the gap and above the vibrations, the mean gives a refractive index of 1.602, and the birefringence is 0.035, with the higher index for a field along c.", "Born charges in e, as means over directions: Zn +2.32, F −1.16 (principal values −1.56, −1.23 and −0.70).", "Static permittivity, with the ions free and the cell held: 9.30 in the plane of a and b and 7.16 along c, with a mean of 8.58. Of the 6.02 that the ions add to the mean, 3.40 comes from the vibration at 160 cm⁻¹ (kinetic energy 73% F and 27% Zn), 1.50 from that at 273 cm⁻¹ (63% F and 37% Zn) and 0.94 from that at 345 cm⁻¹ (89% F and 11% Zn). The polar vibrations' mean frequency, weighted by what each adds and taken over inverse squares, is 192 cm⁻¹.", "Optical vibrations at Γ, without the longitudinal shift, in cm⁻¹: 71, 114, 160* (×2), 222 (×2), 225* (×2), 238, 273*, 306, 332, 345* (×2), 480. Those marked * are infrared-active. The lowest one's kinetic energy is 100% F, and the highest one's 100% F. With the field that a long polar wave brings, the polar vibrations reach 464 cm⁻¹ at most, so the highest frequency is still the 480 of one that isn't polar."]}, "run_times": {"this_calculation": ["Our DFT code, PBE DFPT Γ-point phonons, permittivity and Born charges with their ground state (6 atoms, 175 k-points, 288-point k-mesh for the field's response in a reduced basis): 50 s on 4 vCPUs (Intel Xeon)."]}}